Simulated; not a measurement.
{"formula": "RbMnF3", "space_group": "Pm-3m", "property": "the electronic and static permittivities, Born charges and optical vibrations at Γ", "method": {"name": "a repeat of the dielectric response, starting from the crystal as relaxed in r²SCAN+U (U = 1.7 eV on Mn)", "program": "VASP 6.6.1", "run_in": "PBEsol+U", "the_first_calculation_was_run_in": "PBEsol+U", "as_run": ["VASP calculated the response to a field by perturbation theory, and the vibrations at Γ from displacements in PBEsol+U, for the crystal as our DFT code relaxed it, in its magnetic order."], "by_quantity": ["birefringence: PBEsol+U, of the electrons alone, at long wavelengths, on the crystal relaxed again in that; in size", "electronic permittivity, static permittivity: PBEsol+U, on the crystal relaxed again in that", "refractive index: PBEsol+U, of the electrons alone, at long wavelengths, on the crystal relaxed again in that"], "the_first_calculation_in_general": "Perturbation theory gives the electronic permittivity and Born charges, without dispersion corrections. Where it can't take the ground state's functional, the crystal is relaxed in another. Harmonic vibrations give the ions' part. Against measurements, r²SCAN's electronic permittivity was typically 5% off (HSE06's 2%), at worst 31% high or 66% low, and the top frequency 3%. Across 120 crystals, r²SCAN's static permittivity was typically 4% off below 20, and 21% above. Our DFT code gives the electrons' response and force constants. A repeat uses VASP. Our own scripts take slopes where VASP gives only forces or Berry phases, impose symmetry and sum rules, find the modes, and apply Gonze and Lee's formulas.", "caveats": ["VASP's response to a field is on a fixed k-mesh, and unlike our DFT code's has no test of its own error."]}, "notes": ["VASP calculated the response to a field by perturbation theory, and the vibrations at Γ from displacements in PBEsol+U, for the crystal as our DFT code relaxed it, in its magnetic order.", "VASP's response to a field is on a fixed k-mesh, and unlike our DFT code's has no test of its own error."], "values": {"electronic_permittivity": 2.45, "static_permittivity": 8.9, "refractive_index": 1.565, "birefringence": 0, "lowest_optical_vibration_at_Γ_in_cm⁻¹": 97, "highest_vibration_at_Γ_without_the_longitudinal_shift_in_cm⁻¹": 379, "highest_vibration_at_Γ_with_the_longitudinal_shift_in_cm⁻¹": 457}, "structure": {"cell": {"a": 4.244}, "sites": [["Rb", "1a", 0, 0, 0], ["Mn", "1b", 0.5, 0.5, 0.5], ["F", "3c", 0, 0.5, 0.5]], "relaxed_in": "r²SCAN+U (U = 1.7 eV on Mn)", "starting_structure": "a calculated one from the Materials Project"}, "notes_on_the_results": {"notes": ["Electronic permittivity ε∞, with the ions held: 2.45. Well below the gap and above the vibrations, the mean gives a refractive index of 1.565.", "Born charges in e, as means over directions: Rb +1.26, Mn +2.34, F −1.20 (principal values −1.73, −0.94 and −0.94).", "Static permittivity, with the ions free and the cell held: 8.88. Of the 6.43 that the ions add to the mean, 2.82 comes from the vibration at 184 cm⁻¹ (kinetic energy 61% F and 39% Mn), 2.80 from that at 97 cm⁻¹ (57% Rb, 25% F and 18% Mn) and 0.81 from that at 379 cm⁻¹ (85% F and 15% Mn). The polar vibrations' mean frequency, weighted by what each adds and taken over inverse squares, is 129 cm⁻¹.", "Optical vibrations at Γ, without the longitudinal shift, in cm⁻¹: 97* (×3), 139 (×3), 184* (×3), 379* (×3). Those marked * are infrared-active. The lowest one's kinetic energy is 57% Rb, 25% F and 18% Mn, and the highest one's 85% F and 15% Mn. With the field that a long polar wave brings, the highest frequency in any direction is 457 cm⁻¹, and that vibration's kinetic energy is 75% F and 24% Mn."]}, "run_times": {"this_calculation": ["VASP, PBEsol+U DFPT permittivity and Born charges with their ground state (10 atoms, 5×5×5 k-mesh, spin-polarised): 11 min on 16 vCPUs (AMD EPYC).", "VASP, PBEsol+U forces in one displaced cell for Γ phonons, 4 runs (10 atoms, 4×4×4 k-mesh, spin-polarised): 63 to 95 s each on 16 vCPUs, summing to 5.1 min.", "Together these used 4.3 vCPU-hours."]}}